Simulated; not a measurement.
{"formula": "LiBC4N4", "space_group": "P-43m", "property": "pair of antisites", "of": {"defect": "B and Li on each other's sites", "charge": 0}, "method": {"name": "r²SCAN supercell, relaxed in a fixed cell", "program": "dft", "known_error": "It wasn't checked against measurement; in our tests larger cells changed it by up to 0.52 eV, and may change it by more where the two atoms aren't neighbours or leave their sites."}, "notes": ["Two nearby atoms of unlike elements, from among B and Li, were exchanged in a supercell of 80 atoms that repeats every 11.0 Å, and all atoms were relaxed in the fixed cell.", "Only the neutral defect was calculated, though in a crystal with a gap a charged one may cost less.", "The remaining notes are on the crystal's structure and ground state.", "The gap in r²SCAN is typically 20 to 30% too narrow, by our tests."], "caution": "Some of these results are doubtful; see the notes after them.", "structure": {"cell": {"a": 5.491}, "sites": [["Li", "1a", 0, 0, 0], ["B", "1b", 0.5, 0.5, 0.5], ["C", "4e", 0.3334, 0.3334, 0.3334], ["N", "4e", 0.2125, 0.2125, 0.2125]], "relaxed_in": "r²SCAN", "starting_structure": "a measured one from the Crystallography Open Database"}, "values": {"energy_to_exchange_two_nearby_atoms_eV": 5.9}, "ground_state": {"method": "r²SCAN", "program": "dft", "energy_above_hull_meV_per_atom": 442, "magnetic_order": "none"}, "notes_on_the_results": {"notes": ["The pair is B–Li (4.75 Å), whose exchange takes 5.90 eV.", "The mean distance to the atoms that were nearest to each site goes from 1.58 to 2.10 Å with Li on B's site (4 C) and from 2.02 to 1.52 Å with B on Li's site (4 N). The distances that shorten by 0.4 Å or more, to under 3.6 Å, are 4 B–N from 2.02 to 1.52 Å, 4 B–C from 3.17 to 2.67 Å, 6 N–N from 3.30 to 2.48 Å, 6 C–N from 4.29 to 3.44 Å and 6 C–N from 4.29 to 3.53 Å. In all, 1 C and 1 N move by 0.8 to 0.9 Å.", "The crystal's gap in r²SCAN is 6.87 eV, and the swap leaves 12.0 electrons in it, about 2.2 eV above the valence band, and 2.0 electrons in it, about 2.6 eV above the valence band, and 4.0 electrons in it, about 3.0 eV above the valence band, and 6.0 empty states in it, about 4.9 eV above the valence band, and 4.0 empty states in it, about 5.4 eV above the valence band, and 2.0 empty states in it, about 6.1 eV above the valence band, and 2.0 empty states in it, about 6.5 eV above the valence band. Further empty levels lie down to about 0.3 eV under the conduction band, and further filled levels lie up to about 0.1 eV above the valence band.", "A learned potential (PET-OMat) finds the crystal itself ready to distort, which may be its own error, so DFT started from the undistorted crystal. Other minima weren't looked for, and one may be lower."]}, "run_times": {"this_property": ["The learned potential PET-OMat, relaxations of a supercell with an antisite pair (80 atoms, 1 defect position): 1.9 min on 16 vCPUs (Intel Xeon).", "r²SCAN relaxation in a fixed cell, 2 runs (80 atoms, 4 k-points): 15 s (11 steps) and 25 s (8 steps) on 16 vCPUs (AMD EPYC).", "r²SCAN single point, 3 runs (80 atoms): from 9 s (4 k-points, spin-polarised) to 12 s (3×3×3 k-mesh) on 16 vCPUs (AMD EPYC), summing to 33 s.", "r²SCAN single point, 2 runs (10 atoms): 7 s (32 k-points) and 12 s (6×6×6 k-mesh) on 4 vCPUs (Intel Xeon).", "Together these used 51 vCPU-minutes.", "Its runs, timed or not, include those on the perfect crystal."]}}